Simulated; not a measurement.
{"material": "amorphous LaAlO₃", "defect": "F in place of O", "method": "These results are calculated by density functional theory, in the hybrid HSE06 unless a key names another functional. The film is modelled by 6 periodic cells, with no surface, which were chosen from 8 for a low energy and a wide gap. First the learned potential PET-MAD-S 1.6 quenched them from the melt at about 60 K/ps, with springs to keep hot anions from pairing. r²SCAN then aged each by keeping whichever of over 100 local disturbances lowered it, and r²SCAN+rVV10 relaxed it to zero stress. Plain r²SCAN then relaxed its atoms once more. Each site is a random O atom of a cell. The film only relaxes about the defect, and isn't melted or annealed with it, so an impurity that was there during growth may be bonded otherwise. Our plane-wave PAW DFT code relaxed each charge at fixed volume and spin, first in r²SCAN (500 eV) from distorted starts and from the neighbouring charges' structures, and then in HSE06 (450 eV) from the best of those, at the k-point (¼, ¼, ¼), with Γ too for the band edges. Spin–orbit coupling and zero-point motion are left out. Charged cells have Kumagai and Oba's correction, and vertical levels that of Gake et al., both in our own code, with the film's dielectric constants from perturbation theory in r²SCAN, at Γ in one to three of its cells.", "known_error": "In our tests, mostly on vacancies, H and main-group guests in oxides and nitrides, a site's thermodynamic level in HSE06 moved by 0.05 eV in VASP at the same structures (root mean square), by 0.2 in a cell four times as large, and by 0.2 with 60% more starts, which moved a mean of six sites by 0.1. Most hardly moved, and a few by 1 eV or more. Those starts moved HSE06's vertical levels by 0.4 eV, and formation energies in both HSE06 and r²SCAN by 0.2, apart from two sites in Si₃N₄. Where we compared them, HSE06's gaps of such cells lay from about 1.5 eV under measured ones (SiO₂ and AlN) to about 1 over (Nb₂O₅), so whether a level near an edge is in a real film's gap isn't settled.", "check_against_measurements": "In HSE06, eleven vertical levels in amorphous oxides were 0.9 eV from measured absorption, photoemission and detrapping energies (root mean square), which misses our bar of 0.6, though an absorption also has the attraction that these leave out. The error in a change was 1.2 eV, against 2.1 for predicting none. HSE06's thermodynamic levels in two silicate glasses failed against redox potentials in melts: under 80% of pairs were in order, and changes were worse than predicting none. A melt compensates each charge and these cells don't, and the errors follow the defect's charge, by about 1 eV for each unit.", "definitions": "A level is the Fermi level at which two relaxed charges are equal in energy, whatever barrier lies between them. A vertical level keeps the atoms of its first charge, and has no attraction between electron and hole. Each method's edges are its own highest filled and lowest empty levels of the same cell with nothing added. They can be tail states, and they and the film's own traps can lie on the miscoordinated atoms that a fast quench leaves. U is the level at which a charge gains an electron less that at which it loses one. It is given only at sites where every carrier is on or beside the defect, so its mean needn't be the difference of the mean levels. A carrier counts as spread if under about half of it lies in a sphere of 15 atoms' volume. So small a cell can't hold a shallow, hydrogen-like state. A state with no unpaired electron is spin-restricted. Each method has its own state of each charge, which is the lowest that it found, except that one with a spread carrier has to be 0.7 eV lower to count, and one with a carrier trapped elsewhere 0.5 eV. Charges that weren't tried can be lower, as the film itself can trap further carriers. A bond is any contact within 0.45 Å of the covalent radii's sum that no third atom bridges at over 80°. Formation energies have the Fermi level at the method's own valence edge, and exchange atoms with F₂ molecules and O₂ molecules. They leave out what the glass itself gained, where undoing the defect shows a gain.", "charges_tried": ["+1", "0", "−1"], "sites": 6, "levels": [{"charges": "+1/0", "above_valence_edge_in_hse06_ev": {"mean": 4.63, "standard_deviation": 0.12, "sites": 6}, "below_conduction_edge_in_hse06_ev": {"mean": 0.64, "standard_deviation": 0.1, "sites": 6}, "above_valence_edge_by_site_in_hse06_ev": [4.5, 4.73, 4.56, 4.77, 4.51, 4.69], "above_valence_edge_where_all_carriers_are_on_or_beside_the_defect_in_hse06_ev": {"mean": 4.71, "standard_deviation": 0.02, "sites": 2}, "above_valence_edge_in_r2scan_ev": {"mean": 3.8, "standard_deviation": 0.18, "sites": 6}, "notes_on_hse06": ["At 4 of the 6 sites a carrier lies mainly on the film's atoms beyond the defect's first neighbours at charge 0, in a trap that the film has anyway or that the defect made.", "At 2 of the 6 sites the spin changes on the atoms beside the F, and hardly on the F itself."]}, {"charges": "0/−1", "above_valence_edge_in_hse06_ev": {"mean": 4.43, "standard_deviation": 0.32, "sites": 6}, "below_conduction_edge_in_hse06_ev": {"mean": 0.84, "standard_deviation": 0.29, "sites": 6}, "above_valence_edge_by_site_in_hse06_ev": [4.31, 4.36, 4.09, 5.0, 4.53, 4.27], "above_valence_edge_where_all_carriers_are_on_or_beside_the_defect_in_hse06_ev": {"mean": 4.32, "standard_deviation": 0.06, "sites": 2}, "above_valence_edge_in_r2scan_ev": {"mean": 3.7, "standard_deviation": 0.33, "sites": 6}, "notes_on_hse06": ["At 3 of the 6 sites a carrier lies mainly on the film's atoms beyond the defect's first neighbours at charge 0 and −1, in a trap that the film has anyway or that the defect made.", "At 2 of the 6 sites the spin changes on the atoms beside the F, and hardly on the F itself.", "At 1 of the 6 sites a carrier lies mainly on the film's atoms beyond the defect's first neighbours at charge 0, in a trap that the film has anyway or that the defect made."]}, {"charges": "+1/−1", "above_valence_edge_in_hse06_ev": {"mean": 4.53, "standard_deviation": 0.19, "sites": 6}, "below_conduction_edge_in_hse06_ev": {"mean": 0.74, "standard_deviation": 0.17, "sites": 6}, "above_valence_edge_by_site_in_hse06_ev": [4.4, 4.54, 4.33, 4.89, 4.52, 4.48], "above_valence_edge_where_all_carriers_are_on_or_beside_the_defect_in_hse06_ev": {"mean": 4.52, "standard_deviation": 0.03, "sites": 3}, "above_valence_edge_in_r2scan_ev": {"mean": 3.75, "standard_deviation": 0.21, "sites": 6}, "notes_on_hse06": ["At 3 of the 6 sites a carrier lies mainly on the film's atoms beyond the defect's first neighbours at charge −1, in a trap that the film has anyway or that the defect made."]}], "vertical_levels": [{"from_charge": "0", "to_charge": "+1", "above_valence_edge_in_hse06_ev": {"mean": 2.9, "standard_deviation": 0.84, "sites": 2}, "below_conduction_edge_in_hse06_ev": {"mean": 2.35, "standard_deviation": 0.9, "sites": 2}, "above_valence_edge_by_site_in_hse06_ev": [null, 2.3, null, null, null, 3.49], "notes_on_hse06": ["At 4 of the 6 sites there is no value, as a carrier lay away from the defect, the orbital nearest the gap wasn't the defect's, the changed state wasn't found on it, or a calculation failed. The mean leaves such sites out."]}, {"from_charge": "0", "to_charge": "−1", "above_valence_edge_in_hse06_ev": {"mean": 5.58, "sites": 1}, "below_conduction_edge_in_hse06_ev": {"mean": -0.29, "sites": 1}, "above_valence_edge_by_site_in_hse06_ev": [null, 5.58, null, null, null, null], "notes_on_hse06": ["At 5 of the 6 sites there is no value, as a carrier lay away from the defect, the orbital nearest the gap wasn't the defect's, the changed state wasn't found on it, or a calculation failed. The mean leaves such sites out.", "At 1 of the 6 sites it lies within the conduction band."]}, {"from_charge": "−1", "to_charge": "0", "above_valence_edge_in_hse06_ev": {"mean": 2.54, "standard_deviation": 0.41, "sites": 3}, "below_conduction_edge_in_hse06_ev": {"mean": 2.69, "standard_deviation": 0.35, "sites": 3}, "above_valence_edge_by_site_in_hse06_ev": [null, 3.01, null, null, 2.34, 2.28], "notes_on_hse06": ["At 3 of the 6 sites there is no value, as a carrier lay away from the defect, the orbital nearest the gap wasn't the defect's, the changed state wasn't found on it, or a calculation failed. The mean leaves such sites out."]}], "u_by_charge_in_hse06_ev": {"0": {"mean": -0.39, "standard_deviation": 0.04, "sites": 2}}, "states_in_hse06": [{"charge": "+1", "sites_where_it_is_the_lowest_of_the_charges_tried_somewhere_in_the_gap": 6, "sites_by_unpaired_electrons": {"0": 6}, "bonds_of_the_added_F": {"La": {"mean_number": 1.5, "mean_length_angstrom": 2.71}, "Al": {"mean_number": 1.3, "mean_length_angstrom": 1.78}}, "formation_energy_in_hse06_ev": {"mean": -3.58, "standard_deviation": 0.43, "sites": 6}, "formation_energy_in_r2scan_ev": {"mean": -2.77, "standard_deviation": 0.43, "sites": 6}}, {"charge": "0", "sites_by_where_its_carriers_lie": {"some trapped elsewhere in the film": 4, "on or beside the defect": 2}, "sites_where_it_is_the_lowest_of_the_charges_tried_somewhere_in_the_gap": 2, "sites_by_unpaired_electrons": {"1": 6}, "sites_by_element_with_most_spin": {"La": 5, "Al": 1}, "the_guests_spin_and_bonds_are_of": "the 2 of these sites with no carrier elsewhere", "spin_on_the_added_F_where_the_state_has_unpaired_electrons": {"mean": 0.05, "standard_deviation": 0.03, "sites": 2}, "bonds_of_the_added_F": {"La": {"mean_number": 2.0, "mean_length_angstrom": 2.67}, "Al": {"mean_number": 1.0, "mean_length_angstrom": 1.76}}, "formation_energy_in_hse06_ev": {"mean": 1.04, "standard_deviation": 0.42, "sites": 6}, "formation_energy_in_r2scan_ev": {"mean": 1.03, "standard_deviation": 0.42, "sites": 6}}, {"charge": "−1", "sites_by_where_its_carriers_lie": {"some trapped elsewhere in the film": 3, "on or beside the defect": 3}, "sites_where_it_is_the_lowest_of_the_charges_tried_somewhere_in_the_gap": 6, "sites_by_unpaired_electrons": {"0": 6}, "the_guests_spin_and_bonds_are_of": "the 3 of these sites with no carrier elsewhere", "bonds_of_the_added_F": {"La": {"mean_number": 2.0, "mean_length_angstrom": 2.6}, "Al": {"mean_number": 1.0, "mean_length_angstrom": 1.77}}, "formation_energy_in_hse06_ev": {"mean": 5.47, "standard_deviation": 0.32, "sites": 6}, "formation_energy_in_r2scan_ev": {"mean": 4.73, "standard_deviation": 0.35, "sites": 6}}], "film": {"cells": 6, "atoms_in_a_cell": {"Al": 21, "La": 21, "O": 63}, "atoms_of_all_its_cells_by_number_of_bonds_in_r2scan": {"Al": {"4": 109, "5": 17}, "La": {"5": 3, "6": 33, "7": 62, "8": 23, "9": 5}, "O": {"3": 127, "4": 239, "5": 12}}, "density_in_r2scan_rvv10_g_per_cm3": 4.96, "static_dielectric_constant_in_r2scan": 16.1, "electronic_dielectric_constant_in_r2scan": 3.51, "gap_in_hse06_ev": 5.27, "gap_in_r2scan_ev": 4.18, "cells_found_to_trap_one_hole_stably_with_nothing_added_in_hse06": "6 of 6", "level_of_that_hole_above_valence_edge_in_hse06_ev": {"mean": 0.91, "standard_deviation": 0.12, "sites": 6}, "cells_found_to_trap_one_electron_stably_with_nothing_added_in_hse06": "6 of 6", "level_of_that_electron_above_valence_edge_in_hse06_ev": {"mean": 4.81, "standard_deviation": 0.15, "sites": 6}}, "run_times": ["a batch of r²SCAN relaxations in our DFT code, 81 runs (105 atoms): 17 to 1,451 s each on 16 vCPUs (AMD EPYC).", "a batch of r²SCAN single points in our DFT code, 6 runs (105 atoms): 11 to 14 s each on 16 vCPUs (AMD EPYC).", "a batch of HSE06 relaxations in our DFT code, 32 runs (2 to 105 atoms): 12 to 1,807 s each on 16 vCPUs (AMD EPYC).", "a batch of HSE06 single points in our DFT code, 9 runs (105 atoms): 31 to 497 s each on 16 vCPUs (AMD EPYC)."]}